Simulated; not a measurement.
{"formula": "La3Mg2Al", "space_group": "P4/mmm", "property": "magnetic moments under pressure", "method": {"name": "r²SCAN, from cells of slightly less and more volume with the shape and atoms relaxed, at 0 K", "program": "dft", "known_error": "In our tests of r²SCAN on three strongly magnetic metals, the net moment's fall with pressure was within 12% of the measured one in two of them, but three times too small in YFe₂, and in 29 crystals whose d ln m/d ln V was 1 or more, another meta-GGA found no magnetic order in half, and typically differed by a factor of two in the rest."}, "caution": "The crystal's structure or ground state is in some doubt; see the notes after the results.", "values": {"log_moment_slope_with_log_volume": 2.88, "hydrostatic_bulk_modulus_GPa": 37.2}, "structure": {"cell": {"a": 3.876, "c": 12.092}, "sites": [["La", "1a", 0, 0, 0], ["La", "2g", 0, 0, 0.3486], ["Mg", "2h", 0.5, 0.5, 0.1705], ["Al", "1d", 0.5, 0.5, 0.5]], "relaxed_in": "r²SCAN", "starting_structure": "a calculated one from the Alexandria database"}, "ground_state": {"method": "r²SCAN", "program": "dft", "energy_above_hull_meV_per_atom": 29, "magnetic_order": "antiferromagnetic", "kind_of_order_is_decided_in_this_method": false}, "notes_on_the_results": {"notes": ["With 2% less and more volume (steps of 0.02 in ln V), and the shape and atoms relaxed, in the same magnetic order, the pressure changes by +0.77 and −0.72 GPa, which is a bulk modulus of 37.2 GPa. Each 1% of volume changes a by 0.31% and c by 0.37%.", "The integral of the spin density's size, which is 0.09 μB per atom, changes by −6.31% when squeezed and by +5.22% when stretched, so d ln m/d ln V is 2.88.", "The remaining notes are on the crystal's structure and ground state.", "The magnetic order is undecided, since the lowest states are too close to rank with confidence. DFT often gives a metal weak moments that the real one lacks, so this one's may not be real."]}, "run_times": {"this_property": ["r²SCAN relaxation in a fixed cell, 5 runs (12 atoms, 242 k-points, spin-polarised): from 40 s (1 step) to 84 s (3 steps) on 16 vCPUs (Intel Xeon), summing to 4.7 min."]}}